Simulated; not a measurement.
{"formula": "Hf7ZrO16", "space_group": "I-4m2", "property": "vacancy", "of": {"defect": "Hf vacancy", "site": ["Hf", "2a", 0, 0, 0], "charge": 0}, "method": {"name": "r²SCAN supercell, relaxed in a fixed cell", "program": "dft", "known_error": "In 25 pure metals the vacancy's energy was 0.3 eV from the measured one on average and up to 1.1 eV off, and five vacancies other than O's in compounds with a gap were 0.2 to 1.1 eV too low; no alloy or metallic compound was checked, and of magnetic compounds only two oxides, whose O vacancies were 0.3 and 0.9 eV too high."}, "notes": ["Those differ slightly, which adds to the error of any difference between the runs, and can by itself fail a check.", "It is in a supercell of 96 atoms that repeats every 10.1 Å.", "In the compound the chemical potential of Hf is at most its element's, and wherever it is lower, the vacancy costs less by as much.", "Only the neutral defect was calculated, though in a crystal with a gap a charged one may cost less.", "An element's sites are numbered in the order in which the structure lists them.", "The values leave out spin–orbit coupling.", "The remaining notes are on the crystal's structure and ground state.", "The gap in r²SCAN is typically 20 to 30% too narrow, by our tests."], "caution": "Some of these results are doubtful; see the notes after them.", "structure": {"cell": {"a": 7.16, "c": 10.412}, "sites": [["Hf", "2a", 0, 0, 0], ["Hf", "4f", 0, 0.5, 0.0005], ["Hf", "8h", 0.2501, 0.7501, 0.25], ["Zr", "2b", 0, 0, 0.5], ["O", "8i", 0.2484, 0, 0.152], ["O", "8i", 0.2504, 0, 0.9021], ["O", "8i", 0.2503, 0, 0.6521], ["O", "8i", 0.2515, 0, 0.4013]], "relaxed_in": "r²SCAN", "starting_structure": "an ordered model of a disordered alloy, made by putting other elements into a structure from the Materials Project or the Crystallography Open Database and relaxing it with the learned potential PET-OMat"}, "values": {"formation_energy_with_its_atom_put_in_its_element_eV": 14.5, "the_same_with_no_atom_moved_eV": 18.41, "element_as": "hcp Hf (space group P6_3/mmc)", "change_of_net_moment_muB": 2.0}, "ground_state": {"method": "r²SCAN", "program": "dft", "energy_above_hull_meV_per_atom": 45, "magnetic_order": "none"}, "notes_on_the_results": {"notes": ["Of the sites that DFT relaxed, the cheapest is Hf1.", "Relaxing moves the nearest atoms: 8 O by between 1.01 Å inwards and 0.54 Å outwards. The distances that shorten by 0.4 Å or more, to under 3.6 Å, are 1 O–O from 3.25 to 1.20 Å, 6 Hf–O from 4.10 to 3.55 Å, 2 Hf–O from 4.31 to 3.58 Å, 1 O–O from 3.27 to 2.82 Å, 4 O–O from 3.58 to 2.90 Å, 2 O–O from 3.58 to 3.01 Å and 18 more, which may include new bonds. Further out, 6 O move by 0.6 to 1.0 Å.", "The crystal's gap in r²SCAN is 5.10 eV, and the vacancy leaves 2.0 empty states in it, about 2.1 eV above the valence band, and 2.0 empty states in it, about 4.7 eV above the valence band. Further empty levels lie down to about 0.2 eV under the conduction band, and its filled levels lie up to about 0.1 eV above the valence band.", "Many real oxides, nitrides and halides trap a hole on one or two anions beside a cation's vacancy, and a functional without exact exchange tends to spread it. So such a vacancy's empty levels may lie much deeper in the gap, and nothing here shows that it is a shallow acceptor.", "A learned potential (PET-OMat) gave DFT its first guesses. It also pushed the atoms around this vacancy to look for other minima, and the lowest that it reached in that way led DFT to the form that counts. Such a search can miss a still lower one. 18 further starting structures for DFT had a new bond or two between the vacancy's anions. Those gave no clearly lower form. Also relaxed: Hf3 from a pushed guess, 0.43 eV higher (its largest move is O's 1.30 Å and its shortest new contact is O–O at 1.26 Å); Hf2 from a pushed guess, 0.48 eV higher (its largest move is O's 1.33 Å and its shortest new contact is O–O at 1.26 Å); Hf3 from a starting structure with bonded anions, 0.63 eV higher (its largest move is O's 1.80 Å, its shortest new contact is O–O at 1.44 Å and its highest filled level lies about 1.0 eV above the valence band); Hf2 from a starting structure with bonded anions, 0.66 eV higher; Hf1 from a starting structure with bonded anions, 0.70 eV higher; Hf3 from a starting structure with bonded anions, 0.71 eV higher; Hf1 from a starting structure with bonded anions, 0.75 eV higher; Hf2 from a starting structure with bonded anions, 0.78 eV higher; Hf2 from a starting structure with bonded anions, 0.85 eV higher; Hf3 from a starting structure with bonded anions, 1.16 eV higher; Hf2 from a starting structure with bonded anions, 1.19 eV higher; Hf2 from a starting structure with bonded anions, 1.24 eV higher; and 10 more."]}, "run_times": {"this_property": ["The learned potential PET-OMat, relaxations of a supercell with a vacancy (95 atoms, 3 defect positions): 2.6 min on 16 vCPUs (Intel Xeon).", "r²SCAN relaxation in a fixed cell, 33 runs (8 k-points): from 54 s (95 atoms, 8 steps) to 6.0 min (95 atoms, 21 steps) on 16 vCPUs (AMD EPYC), summing to 1.9 h.", "r²SCAN single point, 53 runs (95 atoms): from 47 s (8 k-points) to 3.6 min (3×3×3 k-mesh, spin-polarised) on 16 vCPUs (AMD EPYC), summing to 86 min.", "r²SCAN single point, 2 runs (24 atoms): 14 s (32 k-points) and 28 s (108 k-points) on 4 vCPUs (Intel Xeon 6975P-C).", "r²SCAN single point, 3 runs (95 atoms, 8 k-points, spin-polarised): 3.1 to 4.4 min each on 16 vCPUs (AMD EPYC), summing to 12 min.", "Together these used 58 vCPU-hours.", "Its runs, timed or not, include those on the perfect crystal, but not any shared ones behind its element's energy."]}}